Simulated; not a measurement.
{"material": "amorphous As₁₁Se₆₁Te₂₈", "family": "selector and phase-change alloys", "design": {"base": "Se", "second": "Te", "second_percent": 28, "third": "As", "third_percent": 11, "fourth": null, "fourth_percent": 0}, "nominal_atomic_percent": {"As": 11.0, "Se": 61.0, "Te": 28.0}, "method": "One cell of this glass. A learned potential (a NEP) made a melt of about 99 atoms at 1400 K. The DFT code then cooled it on r²SCAN+rVV10's own forces, from 1200 to 300 K at 14 K/ps under 0.3 GPa, at Γ, with large-core PAW datasets, a cutoff of 300 eV, a smearing of 0.15 eV, steps of 10 fs and a loose convergence of the electrons. It then relaxed the atoms and the volume at 0 K, with its usual datasets. One cell's values scatter about the glass's. The load was chosen to bring six trial glasses near their measured densities when a learned potential cooled them. So fast a quench leaves more disorder than a real glass has, and the composition may really crystallise or unmix. The DFT code calculated the cells in r²SCAN+rVV10 at Γ, without spin. A cell counts as relaxed if no force is over 0.15 eV/Å. A learned potential proposes how the ions follow a strain or a field, and directions in which it slides are pinned. That can leave one cell's modulus a fifth too high. The moduli are Voigt's averages, an upper bound. Neighbours are counted within 0.4 Å of the sum of their covalent radii but not across four-membered rings, and their means are over the atoms. The mean bond length averages each kind of bond's median. The formation energy is from the elements' crystals, in the same build and at the same cutoff but on their own k-meshes, with no correction. The electrons' responses are plain r²SCAN's. ε∞ and the Born charges are by perturbation theory, on a shifted 2×2×2 mesh. The spectrum is the DFT code's, of independent electrons on a 2×2×2 mesh, with the empty bands raised by HSE06's shift. Tauc's line is fitted where α is 100,000 to 400,000 per cm. The index is at 1550 nm, from that spectrum alone. The index leaves out the defects' absorption, below the Tauc gap or under 0.25 eV in r²SCAN. From that cut up to the foot of the range of Tauc's fit, or to 0.2 eV above the cut if that is higher, ε₂ is capped by a curve of Tauc's form, (1 − cut/E)², which is scaled to meet the spectrum there, so that ε₂ falls to zero with no step. That shape is a choice. The cut, and the share of ε₂ that the cap keeps, are the whole glass's. A nearly gapless cell's index can be a fifth from the others'. In plain r²SCAN this cell's gap is 0.77 eV at Γ, but 0.71 eV on the spectrum's mesh, so a gap at Γ overstates its band gap.", "check_against_measurements": "None of these values has been checked against measurements.", "atoms_in_the_cell": {"As": 10, "Se": 59, "Te": 27}, "density_g_per_cm3": 4.873, "youngs_modulus_gpa": null, "mean_coordination": 2.167, "mean_bond_length_angstrom": 2.509, "formation_energy_ev_per_atom": 0.055, "static_dielectric_constant": 17.282, "refractive_index": 3.271, "tauc_gap_ev": 1.122, "bulk_modulus_gpa": null, "shear_modulus_gpa": null, "electronic_dielectric_constant": 10.641, "hse06_gap_between_levels_at_gamma_ev": 1.185, "failures": [], "structure_relaxed_by_dft": {"cubic_cell_side_angstrom": 14.449, "positions_angstrom": {"As": [[3.792, 10.038, 0.181], [7.354, 0.896, 13.413], [0.734, 12.719, 1.259], [11.983, 0.126, 14.333], [0.204, 13.98, 7.725], [9.014, 13.587, 1.561], [10.714, 12.002, 10.74], [0.904, 12.137, 10.88], [1.883, 10.267, 3.652], [11.604, 1.106, 8.952]], "Se": [[11.769, 3.138, 10.336], [2.819, 10.64, 10.736], [8.933, 6.072, 9.431], [5.392, 14.441, 9.816], [1.794, 14.403, 5.965], [6.872, 0.847, 3.843], [8.73, 1.491, 0.845], [6.332, 0.352, 6.16], [6.478, 3.044, 12.607], [12.41, 13.93, 10.545], [12.052, 0.859, 2.186], [0.954, 3.313, 11.144], [12.111, 8.233, 11.373], [8.734, 13.367, 10.55], [10.009, 5.279, 13.0], [5.361, 8.552, 11.048], [12.036, 13.576, 5.944], [7.383, 8.926, 3.122], [9.292, 7.821, 4.03], [2.109, 3.773, 2.56], [10.922, 8.632, 0.383], [1.463, 0.449, 1.99], [2.693, 12.169, 14.374], [10.637, 12.58, 0.08], [12.733, 11.311, 5.738], [6.83, 10.459, 11.368], [10.224, 11.647, 8.363], [6.333, 11.318, 8.14], [13.586, 4.426, 4.857], [3.203, 0.832, 12.65], [13.783, 11.109, 9.268], [0.343, 9.047, 8.746], [2.145, 8.572, 5.372], [6.502, 11.557, 5.795], [13.174, 6.354, 1.354], [4.444, 4.336, 9.566], [6.476, 6.819, 12.196], [9.68, 9.395, 7.949], [8.057, 4.179, 3.236], [0.171, 9.364, 2.328], [4.848, 13.751, 12.001], [9.634, 11.279, 4.224], [8.959, 9.614, 13.93], [13.072, 3.17, 13.87], [1.375, 9.102, 11.87], [0.985, 5.615, 10.547], [9.314, 0.689, 12.01], [5.864, 12.006, 2.34], [8.262, 0.66, 7.406], [13.711, 1.764, 7.925], [7.19, 12.421, 0.459], [14.036, 13.427, 13.7], [1.747, 14.026, 9.583], [9.596, 2.613, 4.189], [5.114, 5.464, 1.463], [3.792, 9.221, 2.475], [2.328, 8.27, 13.896], [9.911, 13.507, 4.767], [4.412, 12.666, 8.609]], "Te": [[8.333, 3.198, 7.852], [12.747, 9.681, 13.414], [12.479, 3.781, 1.812], [14.354, 5.34, 7.145], [9.115, 9.276, 11.336], [14.146, 6.844, 3.701], [12.035, 10.719, 3.354], [5.772, 5.393, 5.659], [9.687, 5.935, 2.41], [4.732, 14.235, 2.944], [9.296, 3.967, 10.74], [2.55, 2.525, 6.585], [11.567, 8.198, 6.652], [2.704, 6.281, 2.496], [11.952, 6.003, 8.346], [14.138, 0.272, 3.833], [1.231, 3.444, 13.654], [3.602, 5.42, 7.389], [10.578, 3.843, 6.198], [2.551, 9.68, 7.683], [7.184, 7.362, 7.03], [4.407, 2.695, 14.05], [5.863, 9.071, 5.23], [6.47, 7.251, 0.293], [3.464, 6.016, 11.209], [3.843, 2.809, 4.19], [12.397, 5.862, 12.489]]}}, "notes_on_the_results": {"why_null": "Values of youngs_modulus_gpa, bulk_modulus_gpa and shear_modulus_gpa that aren't known to be sound are left out."}, "run_times": ["melt and quench on a learned NEP in LAMMPS, and an anneal on PET-MAD-S 1.6, of which only 4 hot melts are used here, 6 runs (96 to 102 atoms): 799 to 2,026 s each on 4 vCPUs (AMD EPYC, Intel Xeon).", "r²SCAN+rVV10 dynamics in the DFT code, for one of a quench's four stages, 16 runs (96 to 102 atoms): 168 to 254 s each on one H100.", "r²SCAN+rVV10 relaxation, 4 runs (96 to 102 atoms): 221 to 1,079 s each on 8 vCPUs (Intel Xeon).", "r²SCAN optical spectrum and HSE06 levels in the DFT code, 4 runs (96 to 102 atoms): 301 to 347 s each on 16 vCPUs (Intel Xeon).", "r²SCAN+rVV10 elastic constants in the DFT code, with the ions' moves proposed by the learned potential PET-MAD-S 1.6, 4 runs (96 to 102 atoms): 276 to 487 s each on 16 vCPUs (AMD EPYC, Intel Xeon).", "r²SCAN response to a field in the DFT code, 4 runs (96 to 102 atoms): 23 to 30 s each on one H100.", "r²SCAN+rVV10 force constants in the DFT code, along moves proposed by the learned potential PET-MAD-S 1.6, 4 runs (96 to 102 atoms): 146 to 221 s each on 16 vCPUs (AMD EPYC)."]}